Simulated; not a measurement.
{"formula": "Ba4Co3NbO12", "space_group": "P1", "property": "band gap and magnetic moments under pressure", "method": {"name": "r²SCAN+U (U = 2.3 eV on Co), from cells of slightly less and more volume with the shape and atoms relaxed, at 0 K", "program": "dft", "known_error": "In our tests of r²SCAN on nine mostly stiff crystals without moments, the gap's dE/d ln V was on average 1.0 eV from the measured one and its dE/dP 7 meV per GPa, though a soft crystal's error per GPa can be many times that, and those tests say nothing of a magnet's slopes."}, "notes": ["The remaining notes are on the crystal's structure and ground state.", "In our tests on oxides, the gap in r²SCAN with a U missed measured ones by 0.5 eV on average, and was about as often too wide as too narrow.", "r²SCAN+U can choose the wrong magnetic order, or give one to a crystal that really has none.", "With a U, an order of the d orbitals can distort a crystal far more than it really does."], "values": {"gap_slope_with_pressure_meV_per_GPa": -23.3, "gap_slope_with_log_volume_eV": 3.07, "least_direct_gap_slope_with_log_volume_eV": 2.74, "log_moment_slope_with_log_volume": 2.64, "hydrostatic_bulk_modulus_GPa": 132}, "structure": {"cell": {"a": 5.66, "b": 5.664, "c": 9.822, "alpha": 73.47, "beta": 89.92, "gamma": 60.08}, "sites": [["Ba", "1a", 0, 0, 0], ["Ba", "1a", 0.1548, 0.6912, 0.4669], ["Ba", "1a", 0.5828, 0.8343, 0.7511], ["Ba", "1a", 0.7429, 0.517, 0.2251], ["Co", "1a", 0.2805, 0.4366, 0.847], ["Co", "1a", 0.3731, 0.2558, 0.1128], ["Co", "1a", 0.461, 0.0816, 0.377], ["Nb", "1a", 0.8696, 0.261, 0.6086], ["O", "1a", 0.0349, 0.4954, 0.9772], ["O", "1a", 0.0762, 0.8477, 0.734], ["O", "1a", 0.0808, 0.3484, 0.7368], ["O", "1a", 0.1596, 0.1786, 0.4912], ["O", "1a", 0.2703, 0.0256, 0.2412], ["O", "1a", 0.2714, 0.4618, 0.2393], ["O", "1a", 0.4698, 0.4933, 0.9791], ["O", "1a", 0.472, 0.0557, 0.9826], ["O", "1a", 0.5708, 0.3488, 0.7377], ["O", "1a", 0.6618, 0.1775, 0.4924], ["O", "1a", 0.6634, 0.673, 0.4939], ["O", "1a", 0.7105, 0.0233, 0.2427]], "relaxed_in": "r²SCAN+U (U = 2.3 eV on Co)", "starting_structure": "a guess, made by putting other elements into another crystal's structure, and relaxing or resizing it with learned potentials"}, "ground_state": {"method": "r²SCAN+U", "program": "dft", "energy_above_hull_meV_per_atom": 0, "band_gap_eV": 1.32, "magnetic_order": "antiferromagnetic"}, "notes_on_the_results": {"notes": ["With 2% less and more volume (steps of 0.02 in ln V), and the shape and atoms relaxed, in the same magnetic order, the pressure changes by +2.79 and −2.50 GPa, which is a bulk modulus of 132 GPa. Each 1% of volume changes a by 0.35%, b by 0.35% and c by 0.31%, and the angles too.", "The r²SCAN+U gap changes by −62 meV when squeezed and by +61 meV when stretched, so dE/d ln V is 3.07 eV and dE/dP is −23.3 meV per GPa.", "The least direct gap changes by −56 meV when squeezed and by +54 meV when stretched, so its dE/d ln V is 2.74 eV and its dE/dP is −20.7 meV per GPa.", "The integral of the spin density's size, which is 0.16 μB per atom, changes by −5.33% when squeezed and by +5.24% when stretched, so d ln m/d ln V is 2.64.", "The remaining notes are on the crystal's structure and ground state.", "The crystal's structure is within 0.1 Å of space group R3m.", "The crystal's relaxation began in space group R-3m with 20 atoms in the primitive cell, and didn't keep that symmetry."]}, "run_times": {"this_property": ["r²SCAN+U relaxation in a fixed cell, 9 runs (40 atoms, 84 k-points, spin-polarised): from 12 min (4 steps) to 25 min (8 steps) on 16 vCPUs (AMD EPYC), summing to 2.9 h.", "r²SCAN+U single point with band energies, 3 runs (40 atoms, 84 k-points, bands at 81 k-points, spin-polarised): 3.5 to 4.4 min each on 16 vCPUs (AMD EPYC), summing to 12 min.", "Together these used 50 vCPU-hours."]}}